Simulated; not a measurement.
{"series": "A film of a tetragonal (P4mm) perovskite-type crystal (001), 16 cation planes thick, ending in BO₂ below and AO above, at the polar bulk's lattice, between Ir(001) electrodes", "what_changes": "the film", "about": "These values are gathered from the members' own records, and the series may have further members that aren't given here. A pair of members is compared in the methods that have both. The methods disagree on it if two put it in opposite orders, each by more than any stated margin, and it's otherwise too close to tell if one is within that margin. Signs are counted likewise. A percentage is null where the mean size is within the margin. Agreement between methods doesn't show that they're right.", "quantities": [{"quantity": "the electron barrier at the top electrode, with the polarisation pointing towards it, with HSE06's band edges, in eV", "methods_and_checks": ["Each is a shorted, periodic stack at 0 K, relaxed in r²SCAN+rVV10 in VASP from one domain, with interfaces that the learned potential PET-MAD proposed. The other methods are single points on that structure. The electrodes are strained onto the film, by amounts and in cells that can differ between members. An alloy is one ordered arrangement. A stack with an electrode of pure Fe, Co or Ni has collinear spin, and any other has no spin, even if it's magnetic. A barrier is the distance from the Fermi level to the film's band edge, extrapolated to its outermost cations along the straight line of the electrostatic potential at its middle's atoms, whose slope is the field. In a polar (001) fluorite that line is fitted with a tail from each face, which falls to 31% a plane, so its field is the one that the middle would have without the faces' distortions. The values with HSE06's edges are r²SCAN+rVV10's, moved by HSE06's shift of the edge in the film's bulk, so for one bulk their changes are r²SCAN+rVV10's own. These ideal interfaces miss our marks against measured ones, which are rough, oxidised and full of defects. Our 52 barriers with HSE06's edges are a mean of 0.6 eV (28%) off, counting three that we couldn't calculate as wholly wrong, and their changes between electrodes 0.47 eV (94%), with 71% of signs right. In GaN the Fermi level always came out too near the valence band, by up to 1.2 eV. In our own tests, HSE06 in the whole stack differed from its edges alone by a mean of 0.15 eV, and by up to 0.7 (25%). An electrode twice as thick moved two stacks' barriers by up to 0.07 eV (3%), and Quantum ESPRESSO matched VASP's PBEsol barriers to a mean of 0.01 eV (under 1%). Faces of nearly the same energy can have very different barriers, and the search can miss a lower one. Between HfO₂, Hf₀.₅Zr₀.₅O₂ and ZrO₂ on one electrode, beyond the usual shift between those films, 30% of the barriers differed by over 0.25 eV (14% of their mean), and the worst by 2.5 eV, which can reverse the change on switching. So such a difference may come from the face that was found, and not from the film or electrode."], "members": [{"member": "BaTiO₃", "note": "Its cell has 16 Å², with an electrode strained by up to 3%. It has doubts on the k-mesh and a band edge that may pin a lower method. ", "HSE06's edges on r²SCAN+rVV10's line-up": 1.38}, {"member": "KNbO₃", "note": "Its cell has 16 Å², with an electrode strained by up to 3%. Polarised downwards: Its polarisation reversed. It has doubts on the k-mesh and carriers that may spill into the film in r²SCAN+rVV10."}, {"member": "PbTiO₃", "note": "Its cell has 15 Å², with an electrode strained by up to 1%. It has doubts on the k-mesh. ", "HSE06's edges on r²SCAN+rVV10's line-up": 1.52}, {"member": "PbZr₀.₅Ti₀.₅O₃", "note": "Its cell has 32 Å², with an electrode strained by up to 4%. It has no rotation axis, so its faces can slide as they relax. It has doubts on carriers that may spill into the film in r²SCAN+rVV10.", "HSE06's edges on r²SCAN+rVV10's line-up": 1.75}]}, {"quantity": "the electron barrier at the top electrode, with the polarisation pointing towards it, in eV", "methods_and_checks": ["Each is a shorted, periodic stack at 0 K, relaxed in r²SCAN+rVV10 in VASP from one domain, with interfaces that the learned potential PET-MAD proposed. The other methods are single points on that structure. The electrodes are strained onto the film, by amounts and in cells that can differ between members. An alloy is one ordered arrangement. A stack with an electrode of pure Fe, Co or Ni has collinear spin, and any other has no spin, even if it's magnetic. A barrier is the distance from the Fermi level to the film's band edge, extrapolated to its outermost cations along the straight line of the electrostatic potential at its middle's atoms, whose slope is the field. In a polar (001) fluorite that line is fitted with a tail from each face, which falls to 31% a plane, so its field is the one that the middle would have without the faces' distortions. These ideal interfaces miss our marks against measured ones, which are rough, oxidised and full of defects. Our 52 barriers with HSE06's edges are a mean of 0.6 eV (28%) off, counting three that we couldn't calculate as wholly wrong, and their changes between electrodes 0.47 eV (94%), with 71% of signs right. In GaN the Fermi level always came out too near the valence band, by up to 1.2 eV. In our own tests, HSE06 in the whole stack differed from its edges alone by a mean of 0.15 eV, and by up to 0.7 (25%). An electrode twice as thick moved two stacks' barriers by up to 0.07 eV (3%), and Quantum ESPRESSO matched VASP's PBEsol barriers to a mean of 0.01 eV (under 1%). Faces of nearly the same energy can have very different barriers, and the search can miss a lower one. Between HfO₂, Hf₀.₅Zr₀.₅O₂ and ZrO₂ on one electrode, beyond the usual shift between those films, 30% of the barriers differed by over 0.25 eV (14% of their mean), and the worst by 2.5 eV, which can reverse the change on switching. So such a difference may come from the face that was found, and not from the film or electrode."], "members": [{"member": "BaTiO₃", "note": "Its cell has 16 Å², with an electrode strained by up to 3%. It has doubts on the k-mesh and a band edge that may pin a lower method. ", "r²SCAN+rVV10": 0.99, "PBEsol": 0.76, "RPBE": 0.81, "TASK": 1.18}, {"member": "KNbO₃", "note": "Its cell has 16 Å², with an electrode strained by up to 3%. Polarised downwards: Its polarisation reversed. It has doubts on the k-mesh and carriers that may spill into the film in r²SCAN+rVV10.", "r²SCAN+rVV10": 0.01, "PBEsol": -0.12, "LDA": -0.11, "RPBE": -0.07, "TASK": 0.16}, {"member": "PbTiO₃", "note": "Its cell has 15 Å², with an electrode strained by up to 1%. It has doubts on the k-mesh. ", "r²SCAN+rVV10": 1.0, "PBEsol": 0.8, "LDA": 0.72, "RPBE": 0.82, "TASK": 1.16}, {"member": "PbZr₀.₅Ti₀.₅O₃", "note": "Its cell has 32 Å², with an electrode strained by up to 4%. It has no rotation axis, so its faces can slide as they relax. It has doubts on carriers that may spill into the film in r²SCAN+rVV10.", "r²SCAN+rVV10": 1.45, "PBEsol": 1.18, "LDA": 1.11, "RPBE": 1.22, "TASK": 1.68}]}, {"quantity": "the electron barrier at the top electrode, with the polarisation pointing away from it, with HSE06's band edges, in eV", "methods_and_checks": ["Each is a shorted, periodic stack at 0 K, relaxed in r²SCAN+rVV10 in VASP from one domain, with interfaces that the learned potential PET-MAD proposed. The other methods are single points on that structure. The electrodes are strained onto the film, by amounts and in cells that can differ between members. An alloy is one ordered arrangement. A stack with an electrode of pure Fe, Co or Ni has collinear spin, and any other has no spin, even if it's magnetic. A barrier is the distance from the Fermi level to the film's band edge, extrapolated to its outermost cations along the straight line of the electrostatic potential at its middle's atoms, whose slope is the field. In a polar (001) fluorite that line is fitted with a tail from each face, which falls to 31% a plane, so its field is the one that the middle would have without the faces' distortions. The values with HSE06's edges are r²SCAN+rVV10's, moved by HSE06's shift of the edge in the film's bulk, so for one bulk their changes are r²SCAN+rVV10's own. These ideal interfaces miss our marks against measured ones, which are rough, oxidised and full of defects. Our 52 barriers with HSE06's edges are a mean of 0.6 eV (28%) off, counting three that we couldn't calculate as wholly wrong, and their changes between electrodes 0.47 eV (94%), with 71% of signs right. In GaN the Fermi level always came out too near the valence band, by up to 1.2 eV. In our own tests, HSE06 in the whole stack differed from its edges alone by a mean of 0.15 eV, and by up to 0.7 (25%). An electrode twice as thick moved two stacks' barriers by up to 0.07 eV (3%), and Quantum ESPRESSO matched VASP's PBEsol barriers to a mean of 0.01 eV (under 1%). Faces of nearly the same energy can have very different barriers, and the search can miss a lower one. Between HfO₂, Hf₀.₅Zr₀.₅O₂ and ZrO₂ on one electrode, beyond the usual shift between those films, 30% of the barriers differed by over 0.25 eV (14% of their mean), and the worst by 2.5 eV, which can reverse the change on switching. So such a difference may come from the face that was found, and not from the film or electrode."]}, {"quantity": "the electron barrier at the top electrode, with the polarisation pointing away from it, in eV", "methods_and_checks": ["Each is a shorted, periodic stack at 0 K, relaxed in r²SCAN+rVV10 in VASP from one domain, with interfaces that the learned potential PET-MAD proposed. The other methods are single points on that structure. The electrodes are strained onto the film, by amounts and in cells that can differ between members. An alloy is one ordered arrangement. A stack with an electrode of pure Fe, Co or Ni has collinear spin, and any other has no spin, even if it's magnetic. A barrier is the distance from the Fermi level to the film's band edge, extrapolated to its outermost cations along the straight line of the electrostatic potential at its middle's atoms, whose slope is the field. In a polar (001) fluorite that line is fitted with a tail from each face, which falls to 31% a plane, so its field is the one that the middle would have without the faces' distortions. These ideal interfaces miss our marks against measured ones, which are rough, oxidised and full of defects. Our 52 barriers with HSE06's edges are a mean of 0.6 eV (28%) off, counting three that we couldn't calculate as wholly wrong, and their changes between electrodes 0.47 eV (94%), with 71% of signs right. In GaN the Fermi level always came out too near the valence band, by up to 1.2 eV. In our own tests, HSE06 in the whole stack differed from its edges alone by a mean of 0.15 eV, and by up to 0.7 (25%). An electrode twice as thick moved two stacks' barriers by up to 0.07 eV (3%), and Quantum ESPRESSO matched VASP's PBEsol barriers to a mean of 0.01 eV (under 1%). Faces of nearly the same energy can have very different barriers, and the search can miss a lower one. Between HfO₂, Hf₀.₅Zr₀.₅O₂ and ZrO₂ on one electrode, beyond the usual shift between those films, 30% of the barriers differed by over 0.25 eV (14% of their mean), and the worst by 2.5 eV, which can reverse the change on switching. So such a difference may come from the face that was found, and not from the film or electrode."], "members": [{"member": "BaTiO₃", "note": "Its cell has 16 Å², with an electrode strained by up to 3%. It has doubts on the k-mesh and a band edge that may pin a lower method. ", "r²SCAN+rVV10": -0.03, "PBEsol": -0.07, "LDA": -0.08, "RPBE": -0.05, "TASK": 0.01}, {"member": "PbTiO₃", "note": "Its cell has 15 Å², with an electrode strained by up to 1%. It has doubts on the k-mesh. ", "r²SCAN+rVV10": 0.69, "PBEsol": 0.56, "LDA": 0.52, "RPBE": 0.58, "TASK": 0.87}, {"member": "PbZr₀.₅Ti₀.₅O₃", "note": "Its cell has 32 Å², with an electrode strained by up to 4%. It has no rotation axis, so its faces can slide as they relax. It has doubts on carriers that may spill into the film in r²SCAN+rVV10.", "r²SCAN+rVV10": 1.48, "PBEsol": 1.25, "LDA": 1.21, "RPBE": 1.3, "TASK": 1.77}], "agreement": {"margin": 0.05, "all methods": {"on_each_member's_sign": {"agree": 2, "disagree": 0, "too_close_to_tell": 1}, "on_each_pair's_order": {"agree": 3, "disagree": 0}}, "PBEsol against r²SCAN+rVV10": {"on_each_member's_sign": {"agree": 2, "disagree": 0, "too_close_to_tell": 1}, "on_each_pair's_order": {"agree": 3, "disagree": 0}, "mean_difference": -0.133, "mean_absolute_difference_as_percent_of_the_mean_size": 18.2, "mean_absolute_difference_in_changes_between_members_as_percent_of_their_mean_size": 12.6}, "LDA against r²SCAN+rVV10": {"on_each_member's_sign": {"agree": 2, "disagree": 0, "too_close_to_tell": 1}, "on_each_pair's_order": {"agree": 3, "disagree": 0}, "mean_difference": -0.163, "mean_absolute_difference_as_percent_of_the_mean_size": 22.3, "mean_absolute_difference_in_changes_between_members_as_percent_of_their_mean_size": 14.6}, "RPBE against r²SCAN+rVV10": {"on_each_member's_sign": {"agree": 2, "disagree": 0, "too_close_to_tell": 1}, "on_each_pair's_order": {"agree": 3, "disagree": 0}, "mean_difference": -0.103, "mean_absolute_difference_as_percent_of_the_mean_size": 14.1, "mean_absolute_difference_in_changes_between_members_as_percent_of_their_mean_size": 10.6}, "TASK against r²SCAN+rVV10": {"on_each_member's_sign": {"agree": 2, "disagree": 0, "too_close_to_tell": 1}, "on_each_pair's_order": {"agree": 3, "disagree": 0}, "mean_difference": 0.17, "mean_absolute_difference_as_percent_of_the_mean_size": 23.2, "mean_absolute_difference_in_changes_between_members_as_percent_of_their_mean_size": 16.6}}}, {"quantity": "the upward polarisation in the film's middle, as a share of the bulk's at the same strain, after relaxing from the upward state", "methods_and_checks": ["Each is a shorted, periodic stack at 0 K, relaxed in r²SCAN+rVV10 in VASP from one domain, with interfaces that the learned potential PET-MAD proposed. The other methods are single points on that structure. The electrodes are strained onto the film, by amounts and in cells that can differ between members. An alloy is one ordered arrangement. A stack with an electrode of pure Fe, Co or Ni has collinear spin, and any other has no spin, even if it's magnetic. The barriers' changes on switching also miss our mark. Eight are a mean of 0.7 eV (130%) from measured ones, which is worse than guessing no change. SrRuO₃'s screening length on BaTiO₃ is 2.1 and 3.4 times two measured ones. An electrode twice as thick moved two stacks' changes by 0.05 eV (14 and 10%). Faces of nearly the same energy can have very different barriers, and the search can miss a lower one. Between HfO₂, Hf₀.₅Zr₀.₅O₂ and ZrO₂ on one electrode, beyond the usual shift between those films, 30% of the barriers differed by over 0.25 eV (14% of their mean), and the worst by 2.5 eV, which can reverse the change on switching. So such a difference may come from the face that was found, and not from the film or electrode."], "members": [{"member": "BaTiO₃", "note": "Its cell has 16 Å², with an electrode strained by up to 3%. It has doubts on the k-mesh and a band edge that may pin a lower method. ", "r²SCAN+rVV10": 1.13}, {"member": "KNbO₃", "note": "Its cell has 16 Å², with an electrode strained by up to 3%. Polarised downwards: Its polarisation reversed. It has doubts on the k-mesh and carriers that may spill into the film in r²SCAN+rVV10.", "r²SCAN+rVV10": 0.92}, {"member": "PbTiO₃", "note": "Its cell has 15 Å², with an electrode strained by up to 1%. It has doubts on the k-mesh. ", "r²SCAN+rVV10": 1.05}, {"member": "PbZr₀.₅Ti₀.₅O₃", "note": "Its cell has 32 Å², with an electrode strained by up to 4%. It has no rotation axis, so its faces can slide as they relax. It has doubts on carriers that may spill into the film in r²SCAN+rVV10.", "r²SCAN+rVV10": 1.02}]}, {"quantity": "the downward polarisation in the film's middle, as a share of the bulk's at the same strain, after relaxing from the downward state", "methods_and_checks": ["Each is a shorted, periodic stack at 0 K, relaxed in r²SCAN+rVV10 in VASP from one domain, with interfaces that the learned potential PET-MAD proposed. The other methods are single points on that structure. The electrodes are strained onto the film, by amounts and in cells that can differ between members. An alloy is one ordered arrangement. A stack with an electrode of pure Fe, Co or Ni has collinear spin, and any other has no spin, even if it's magnetic. The barriers' changes on switching also miss our mark. Eight are a mean of 0.7 eV (130%) from measured ones, which is worse than guessing no change. SrRuO₃'s screening length on BaTiO₃ is 2.1 and 3.4 times two measured ones. An electrode twice as thick moved two stacks' changes by 0.05 eV (14 and 10%). Faces of nearly the same energy can have very different barriers, and the search can miss a lower one. Between HfO₂, Hf₀.₅Zr₀.₅O₂ and ZrO₂ on one electrode, beyond the usual shift between those films, 30% of the barriers differed by over 0.25 eV (14% of their mean), and the worst by 2.5 eV, which can reverse the change on switching. So such a difference may come from the face that was found, and not from the film or electrode."], "members": [{"member": "BaTiO₃", "note": "Its cell has 16 Å², with an electrode strained by up to 3%. It has doubts on the k-mesh and a band edge that may pin a lower method. ", "r²SCAN+rVV10": 0.87}, {"member": "KNbO₃", "note": "Its cell has 16 Å², with an electrode strained by up to 3%. Polarised downwards: Its polarisation reversed. It has doubts on the k-mesh and carriers that may spill into the film in r²SCAN+rVV10.", "r²SCAN+rVV10": -0.93}, {"member": "PbTiO₃", "note": "Its cell has 15 Å², with an electrode strained by up to 1%. It has doubts on the k-mesh. ", "r²SCAN+rVV10": 0.73}, {"member": "PbZr₀.₅Ti₀.₅O₃", "note": "Its cell has 32 Å², with an electrode strained by up to 4%. It has no rotation axis, so its faces can slide as they relax. It has doubts on carriers that may spill into the film in r²SCAN+rVV10.", "r²SCAN+rVV10": 0.88}]}, {"quantity": "the top electrode's electron barrier with the polarisation pointing away from it, less that with it pointing towards it, in eV", "methods_and_checks": ["Each is a shorted, periodic stack at 0 K, relaxed in r²SCAN+rVV10 in VASP from one domain, with interfaces that the learned potential PET-MAD proposed. The other methods are single points on that structure. The electrodes are strained onto the film, by amounts and in cells that can differ between members. An alloy is one ordered arrangement. A stack with an electrode of pure Fe, Co or Ni has collinear spin, and any other has no spin, even if it's magnetic. A barrier is the distance from the Fermi level to the film's band edge, extrapolated to its outermost cations along the straight line of the electrostatic potential at its middle's atoms, whose slope is the field. In a polar (001) fluorite that line is fitted with a tail from each face, which falls to 31% a plane, so its field is the one that the middle would have without the faces' distortions. A cubic electrode on a perovskite starts from one registry in both polarities, and otherwise each polarity has its own lowest interfaces. A change in their bonding can outweigh the imperfect screening, and reverse the sign. The barriers' changes on switching also miss our mark. Eight are a mean of 0.7 eV (130%) from measured ones, which is worse than guessing no change. SrRuO₃'s screening length on BaTiO₃ is 2.1 and 3.4 times two measured ones. An electrode twice as thick moved two stacks' changes by 0.05 eV (14 and 10%). Faces of nearly the same energy can have very different barriers, and the search can miss a lower one. Between HfO₂, Hf₀.₅Zr₀.₅O₂ and ZrO₂ on one electrode, beyond the usual shift between those films, 30% of the barriers differed by over 0.25 eV (14% of their mean), and the worst by 2.5 eV, which can reverse the change on switching. So such a difference may come from the face that was found, and not from the film or electrode."], "members": [{"member": "BaTiO₃", "note": "Its cell has 16 Å², with an electrode strained by up to 3%. It has doubts on the k-mesh and a band edge that may pin a lower method. "}, {"member": "PbTiO₃", "note": "Its cell has 15 Å², with an electrode strained by up to 1%. It has doubts on the k-mesh. "}, {"member": "PbZr₀.₅Ti₀.₅O₃", "note": "Its cell has 32 Å², with an electrode strained by up to 4%. It has no rotation axis, so its faces can slide as they relax. It has doubts on carriers that may spill into the film in r²SCAN+rVV10.", "r²SCAN+rVV10": 0.04, "PBEsol": 0.07, "LDA": 0.1, "RPBE": 0.08, "TASK": 0.08}]}, {"quantity": "the top electrode's effective screening length, in Å", "methods_and_checks": ["Each is a shorted, periodic stack at 0 K, relaxed in r²SCAN+rVV10 in VASP from one domain, with interfaces that the learned potential PET-MAD proposed. The other methods are single points on that structure. The electrodes are strained onto the film, by amounts and in cells that can differ between members. An alloy is one ordered arrangement. A stack with an electrode of pure Fe, Co or Ni has collinear spin, and any other has no spin, even if it's magnetic. A barrier is the distance from the Fermi level to the film's band edge, extrapolated to its outermost cations along the straight line of the electrostatic potential at its middle's atoms, whose slope is the field. In a polar (001) fluorite that line is fitted with a tail from each face, which falls to 31% a plane, so its field is the one that the middle would have without the faces' distortions. The effective screening length is ε₀ times the barrier's change on switching, over the displacement field's. A cubic electrode on a perovskite starts from one registry in both polarities, and otherwise each polarity has its own lowest interfaces. A change in their bonding can outweigh the imperfect screening, and reverse the sign. The barriers' changes on switching also miss our mark. Eight are a mean of 0.7 eV (130%) from measured ones, which is worse than guessing no change. SrRuO₃'s screening length on BaTiO₃ is 2.1 and 3.4 times two measured ones. An electrode twice as thick moved two stacks' changes by 0.05 eV (14 and 10%). Faces of nearly the same energy can have very different barriers, and the search can miss a lower one. Between HfO₂, Hf₀.₅Zr₀.₅O₂ and ZrO₂ on one electrode, beyond the usual shift between those films, 30% of the barriers differed by over 0.25 eV (14% of their mean), and the worst by 2.5 eV, which can reverse the change on switching. So such a difference may come from the face that was found, and not from the film or electrode."], "members": [{"member": "BaTiO₃", "note": "Its cell has 16 Å², with an electrode strained by up to 3%. It has doubts on the k-mesh and a band edge that may pin a lower method. "}, {"member": "PbTiO₃", "note": "Its cell has 15 Å², with an electrode strained by up to 1%. It has doubts on the k-mesh. "}, {"member": "PbZr₀.₅Ti₀.₅O₃", "note": "Its cell has 32 Å², with an electrode strained by up to 4%. It has no rotation axis, so its faces can slide as they relax. It has doubts on carriers that may spill into the film in r²SCAN+rVV10.", "r²SCAN+rVV10": 0.002}]}, {"quantity": "the built-in voltage, as the top's electron barrier less the bottom's at no displacement field, in V", "methods_and_checks": ["Each is a shorted, periodic stack at 0 K, relaxed in r²SCAN+rVV10 in VASP from one domain, with interfaces that the learned potential PET-MAD proposed. The other methods are single points on that structure. The electrodes are strained onto the film, by amounts and in cells that can differ between members. An alloy is one ordered arrangement. A stack with an electrode of pure Fe, Co or Ni has collinear spin, and any other has no spin, even if it's magnetic. A barrier is the distance from the Fermi level to the film's band edge, extrapolated to its outermost cations along the straight line of the electrostatic potential at its middle's atoms, whose slope is the field. In a polar (001) fluorite that line is fitted with a tail from each face, which falls to 31% a plane, so its field is the one that the middle would have without the faces' distortions. The four built-in voltages that we checked against measurements were a mean of 1.3 V (about 190%) off, and two had the wrong sign. Faces of nearly the same energy can have very different barriers, and the search can miss a lower one. Between HfO₂, Hf₀.₅Zr₀.₅O₂ and ZrO₂ on one electrode, beyond the usual shift between those films, 30% of the barriers differed by over 0.25 eV (14% of their mean), and the worst by 2.5 eV, which can reverse the change on switching. So such a difference may come from the face that was found, and not from the film or electrode."], "members": [{"member": "BaTiO₃", "note": "Its cell has 16 Å², with an electrode strained by up to 3%. It has doubts on the k-mesh and a band edge that may pin a lower method. "}, {"member": "PbTiO₃", "note": "Its cell has 15 Å², with an electrode strained by up to 1%. It has doubts on the k-mesh. "}, {"member": "PbZr₀.₅Ti₀.₅O₃", "note": "Its cell has 32 Å², with an electrode strained by up to 4%. It has no rotation axis, so its faces can slide as they relax. It has doubts on carriers that may spill into the film in r²SCAN+rVV10.", "r²SCAN+rVV10": 0.77, "PBEsol": 0.73, "LDA": 0.72, "RPBE": 0.73}]}, {"quantity": "the energy polarised upwards less downwards, in J/m²", "methods_and_checks": ["Each is a shorted, periodic stack at 0 K, relaxed in r²SCAN+rVV10 in VASP from one domain, with interfaces that the learned potential PET-MAD proposed. The other methods are single points on that structure. The electrodes are strained onto the film, by amounts and in cells that can differ between members. An alloy is one ordered arrangement. A stack with an electrode of pure Fe, Co or Ni has collinear spin, and any other has no spin, even if it's magnetic. These energies have no measured values to be checked against. Faces of nearly the same energy can have very different barriers, and the search can miss a lower one. Between HfO₂, Hf₀.₅Zr₀.₅O₂ and ZrO₂ on one electrode, beyond the usual shift between those films, 30% of the barriers differed by over 0.25 eV (14% of their mean), and the worst by 2.5 eV, which can reverse the change on switching. So such a difference may come from the face that was found, and not from the film or electrode."], "members": [{"member": "BaTiO₃", "note": "Its cell has 16 Å², with an electrode strained by up to 3%. It has doubts on the k-mesh and a band edge that may pin a lower method. ", "r²SCAN+rVV10": -0.72, "PBEsol": -0.54, "RPBE": -1.24}, {"member": "PbTiO₃", "note": "Its cell has 15 Å², with an electrode strained by up to 1%. It has doubts on the k-mesh. ", "r²SCAN+rVV10": -1.11, "PBEsol": -0.93, "LDA": -0.38, "RPBE": -2.49}, {"member": "PbZr₀.₅Ti₀.₅O₃", "note": "Its cell has 32 Å², with an electrode strained by up to 4%. It has no rotation axis, so its faces can slide as they relax. It has doubts on carriers that may spill into the film in r²SCAN+rVV10.", "r²SCAN+rVV10": -0.92, "PBEsol": -0.81, "LDA": -0.57, "RPBE": -1.56}]}]}